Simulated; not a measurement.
{"defect": "La in place of Zr", "place": "2.8 Å from the electrode's outer plane at interface 1", "stack": "monoclinic ZrO₂(010) between TiN(001) electrodes with 5.5 more O per nm²", "series": ["La in place of the oxide's cation, in a stack of monoclinic ZrO₂(010) between TiN(001) electrodes with 5.5 more O per nm², by its depth", "Impurities in place of the oxide's cation at interface 1, in a stack of monoclinic ZrO₂(010) between TiN(001) electrodes with 5.5 more O per nm², by the element", "La in place of the oxide's cation at the interface, for monoclinic ZrO₂ between electrodes, by the electrode"], "model": "The clean cell has 300 atoms and an area of 108 Å², with sides of 10.7 and 10.8 Å. It repeats the electrode and the oxide with no vacuum, so it's a shorted capacitor with two interfaces, whose outer planes of metal are 22.0 Å apart. The electrode is 5 atomic planes of rock-salt TiN(001). It's strained by +3.3% and −2.3% in the plane, to fit the oxide, which has r²SCAN's lattice. The oxide has 6 O atoms beyond its formula for each interface. From interface 1 to 2, its planes of 8 cations have 14, 16, 16, 16, 16, 16, 16 and 14 O atoms before, between and after them. The learned potential PET-MAD annealed its faces from 2200 K, with springs that kept the electrode whole and the layers from mixing. r²SCAN took the lowest of 3 such stacks, tried 14 local disturbances on it (none of the last round lowered it by over 0.06 eV), and relaxed its atoms and period. It is one model, and a real interface has many structures.", "method": "Plane-wave PAW DFT, with waves that fade out about a cutoff of 510 eV and end at 561, a shifted 2×2×1 k-mesh and 0.2 eV of Gaussian smearing, extrapolated to none. The meta-GGA r²SCAN relaxed all the atoms. The screened hybrid HSE06, the meta-GGA LAK and the GGA PBEsol are single points on its structures. Each functional's last run had a search for lower electronic states, and a free spin unless a note says otherwise. A hybrid gives the oxide the widest gap of these, and is the least suited to the metal. The learned potential PET-MAD relaxed 13 starts at this site. r²SCAN relaxed 2 of the resulting forms. Before r²SCAN's lowest form was chosen, another learned potential relaxed 64 distortions of the best so far, and r²SCAN relaxed 1 of the new forms that it gave. The lattice is the clean stack's. Every formation energy includes r²SCAN's step to a 4×4×1 mesh, which is −0.01 eV. The oxide's band edges are its bulk's in the same functional, lined up by the potential at its inner atoms. The cell is neutral, so any charge on the defect comes from the electrodes, whose Fermi level sets it. Every value is for this cell's 9.2 × 10¹³ defects per cm², with no correction to a lone defect. Inside the oxide that density favours smaller charges, lowers a positive defect's levels and raises a negative one's. No value has vibrations or temperature.", "known_errors": "Against 10 measured barriers for electrons, in stacks with stoichiometric interfaces, HSE06 was 1.34 eV off on average (42% of their size), mostly too low. That failed our check, as it did no better between like cases than predicting no change. Against 8 measured barriers for electrons, in stacks with oxidised interfaces, HSE06 was 0.80 eV off on average (25% of their size), mostly too low. That failed our check, as it did no better between like cases than predicting no change. A defect's shift of the barrier had the measured sign in 9 of 9 cases in HSE06, as a median over sites, though 7 of those medians were under 0.1 eV. No formation energy or size of a shift was checked. Where this model's barriers differ from a real gate's, a defect inside the oxide can take another charge there, and its energy differs by about its charge times that. In r²SCAN, doubling the cell's area (at one k-point) lowered the formation energies of charged defects inside the oxide by 0.07 to 0.21 eV in HfO₂ (four cases, averaging 3.5% of their mean size) and by 0.4 to 0.5 eV in SiO₂ (three, 23%). It moved two in amorphous Al₂O₃ by −0.1 and +0.7 eV, the second of which had rebuilt the small cell's glass, and two at an interface by up to 0.06 eV. A harder search, from other random starts, agreed within 0.02 eV in 22 of 23 sampled cases, and lowered one O vacancy in a glass by 1.4 eV (23%). Both used only PET-MAD. Further starts from another learned potential lowered 5 of 50 cases by over 0.1 eV, by a median of 0.4 eV (19%) and up to 4.8, and the method says whether this case had those. No search annealed, so a lower form can still be missed, above all in a glass.", "notes": ["In r²SCAN the bonding also changed over 5 Å from the defect (O121–Zr131), which is particular to this model, and the bands' shifts include that dipole.", "The barrier's shift is this form's, and not the defect's in general. In r²SCAN another form is 0.04 eV higher, and at this cell's density shifts it by +0.13 eV instead of +0.25."], "conventions": "A formation energy exchanges atoms with double hcp La and hcp Zr. A solid element has its r²SCAN structure and no spin, and a hybrid's energy for a metal is a doubtful zero. Edges and peaks count from the Fermi level, and the near atoms' places from the defect, with z rising through the oxide from interface 1 to 2. The barrier runs from the Fermi level to the oxide's conduction edge. The bands' shift fades towards a far electrode because the two are shorted. The barrier's shift follows that of the bands back to the nearer interface, and a positive one raises the electrode's effective work function. A peak is one in the density of Kohn–Sham states on the oxide's atoms near the defect, between −5 and +2.8 eV, and isn't a charge transition level. An orbital of both spins that lay wholly on those atoms would count as two states.", "the_site_in_the_clean_stack_in_r²SCAN": [{"atom": "Zr130", "bonds_angstrom": ["O 2.03", "O 2.11", "O 2.12", "O 2.14", "O 2.16", "O 2.25", "O 2.36"], "bader_charge": 2.67}], "formation_energy_eV": {"HSE06": 0.5, "LAK": 1.0, "r²SCAN": 0.74, "PBEsol": 0.53}, "electron_barrier_of_the_clean_interface_eV": {"HSE06": 1.68, "LAK": 1.42, "r²SCAN": 1.39, "PBEsol": 1.18}, "shift_of_that_barrier_eV": {"HSE06": 0.28, "LAK": 0.25, "r²SCAN": 0.25, "PBEsol": 0.23}, "agreement_of_the_functionals": {"formation_energy": "the same sign in all, with a spread of 0.50 eV, or 72% of its mean size", "shift_of_the_barrier": "the same sign in all, with a spread of 0.05 eV, or 20% of its mean size"}, "relaxed_structure": {"r²SCAN": {"bonds_angstrom": {"La301": {"O289": 2.22, "O138": 2.34, "O142": 2.34, "O293": 2.38, "O145": 2.5, "O124": 2.57, "O126": 2.79, "O291": 2.88, "N102": 3.01}}, "new_bonds_between_host_atoms_angstrom": {"Ti104–O126": 2.04, "Ti118–O125": 2.65, "O121–Zr131": 2.3, "O123–Zr136": 2.69}, "broken_bonds_angstrom": {"Ti119–O291": 3.15, "O123–Zr135": 3.2}, "largest_move_of_a_host_atom_angstrom": {"within 5 Å": 0.82, "beyond": 0.67}, "near_atoms_angstrom": {"La301": [0.0, 0.0, 0.0], "O289": [-1.15, 1.35, -1.33], "O138": [0.37, 1.79, 1.45], "O142": [-1.24, -0.98, 1.72], "O293": [1.87, -1.08, -1.01], "O145": [1.58, -0.82, 1.75], "O124": [-0.97, -2.24, -0.8], "O126": [1.19, 2.26, -1.12], "O291": [-2.77, -0.44, -0.68], "N102": [-0.3, -0.49, -2.96], "Ti105": [0.01, 1.8, -2.72], "Ti118": [-2.32, 0.17, -2.4], "Zr136": [-2.57, -2.3, 0.48], "Zr156": [0.13, -2.18, 2.73], "O150": [-2.37, 1.86, 1.78], "Ti113": [1.79, -0.92, -2.87], "Zr135": [2.86, -2.0, 0.53]}}}, "other_minima_without_the_electronic_search": {"r²SCAN": [{"eV_higher": 0.04, "bonded_to": "seven O"}]}, "electrons": {"HSE06": {"oxide_edges_nearest_the_defect_in_the_clean_stack_eV": {"valence": -3.53, "conduction": 1.68}, "those_edges_as_the_layer_of_defects_shifts_them_eV": {"valence": -3.32, "conduction": 1.89}, "peaks_that_it_adds_in_that_gap": "none found", "bader_electrons_gained_by_the_electrode": -0.24, "bader_charges": {"La301": 2.2, "O289": -1.15, "O138": -1.32, "O142": -1.37, "O293": -1.29, "O145": -1.37, "O124": -1.23}, "their_changes_from_the_clean_stack": {"O289": 0.05, "O138": 0.0, "O142": 0.02, "O293": 0.03, "O145": 0.01, "O124": 0.05}, "spin_on_the_near_atoms_muB": 0.0, "shift_of_the_oxide's_bands_eV_by_distance_from_that_interface": {"5 Å": 0.23, "8 Å": 0.19, "11 Å": 0.14, "15 Å": 0.1, "18 Å": 0.06}}, "LAK": {"oxide_edges_nearest_the_defect_in_the_clean_stack_eV": {"valence": -2.86, "conduction": 1.43}, "those_edges_as_the_layer_of_defects_shifts_them_eV": {"valence": -2.67, "conduction": 1.61}, "peaks_that_it_adds_in_that_gap": "none found", "bader_electrons_gained_by_the_electrode": -0.23, "bader_charges": {"La301": 2.18, "O289": -1.14, "O138": -1.31, "O142": -1.36, "O293": -1.28, "O145": -1.36, "O124": -1.22}, "their_changes_from_the_clean_stack": {"O289": 0.06, "O138": 0.0, "O142": 0.02, "O293": 0.04, "O145": 0.01, "O124": 0.05}, "spin_on_the_near_atoms_muB": 0.0, "shift_of_the_oxide's_bands_eV_by_distance_from_that_interface": {"5 Å": 0.21, "8 Å": 0.17, "11 Å": 0.12, "15 Å": 0.09, "18 Å": 0.06}}, "r²SCAN": {"oxide_edges_nearest_the_defect_in_the_clean_stack_eV": {"valence": -2.76, "conduction": 1.4}, "those_edges_as_the_layer_of_defects_shifts_them_eV": {"valence": -2.57, "conduction": 1.58}, "peaks_that_it_adds_in_that_gap": "none found", "bader_electrons_gained_by_the_electrode": -0.21, "bader_charges": {"La301": 2.15, "O289": -1.11, "O138": -1.3, "O142": -1.34, "O293": -1.26, "O145": -1.35, "O124": -1.2}, "their_changes_from_the_clean_stack": {"O289": 0.06, "O138": 0.0, "O142": 0.02, "O293": 0.04, "O145": 0.01, "O124": 0.05}, "spin_on_the_near_atoms_muB": 0.0, "shift_of_the_oxide's_bands_eV_by_distance_from_that_interface": {"5 Å": 0.2, "8 Å": 0.17, "11 Å": 0.12, "15 Å": 0.09, "18 Å": 0.05}}, "PBEsol": {"oxide_edges_nearest_the_defect_in_the_clean_stack_eV": {"valence": -2.4, "conduction": 1.19}, "those_edges_as_the_layer_of_defects_shifts_them_eV": {"valence": -2.24, "conduction": 1.35}, "peaks_that_it_adds_in_that_gap": "none found", "bader_electrons_gained_by_the_electrode": -0.2, "bader_charges": {"La301": 2.08, "O289": -1.06, "O138": -1.24, "O142": -1.29, "O293": -1.2, "O145": -1.29, "O124": -1.14}, "their_changes_from_the_clean_stack": {"O289": 0.05, "O138": 0.0, "O142": 0.02, "O293": 0.03, "O145": 0.01, "O124": 0.05}, "spin_on_the_near_atoms_muB": 0.0, "shift_of_the_oxide's_bands_eV_by_distance_from_that_interface": {"5 Å": 0.19, "8 Å": 0.15, "11 Å": 0.11, "15 Å": 0.08, "18 Å": 0.05}}}, "run_times": ["search of the defect's forms with the learned potential PET-MAD (300 atoms): 139 s on 16 vCPUs (AMD EPYC).", "relaxation with r²SCAN, 5 runs (300 atoms): 106 to 613 s each on 16 vCPUs (AMD EPYC, Intel Xeon 6975P-C).", "single point with r²SCAN, 4 runs (300 atoms): 220 to 2,249 s each on 32 vCPUs (AMD EPYC, Intel Xeon).", "relaxations with a learned potential, and not DFT (300 atoms): 9 s on one shared H100.", "single point with HSE06 (300 atoms): 459 s on one H200.", "run in the DFT code that needed a larger machine (300 atoms): 6,320 s on 60 vCPUs (Intel Xeon).", "single point with HSE06 (300 atoms): 249 s on one H100.", "single point with LAK, 2 runs (300 atoms): 577 to 2,232 s each on 32 vCPUs (AMD EPYC, Intel Xeon).", "single point with PBEsol, 2 runs (300 atoms): 418 to 782 s each on 32 vCPUs (AMD EPYC, Intel Xeon)."]}